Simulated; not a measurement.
{"film": "amorphous In–Ga–Zn oxide (In:Ga:Zn = 2:1:1)", "defect": "one added H", "method": "Plane-wave PAW DFT in VASP 6.6.1, with the potentials In_d, Ga_d_GW, Zn, O and H, at 450 eV, in a periodic amorphous cell of about 72 metal atoms, made self-consistent at the one k-point (¼, ¼, ¼). Each run begins with a rough one in PBEsol, which in a charged cell gives a BRMIX warning, as it starts from neutral atoms. Every run is a single point at a structure that r²SCAN relaxed in our DFT code, in a cell that a learned potential had quenched. A defect's structure is a minimum from a search about one site. It needn't be the lowest there, nor its charge the stable one. The cell has one defect for about 100 O, and a uniform background cancels any charge. Its O are matched to the perfect film's by the least movement, which also names any vacant site, and a distance from the defect is from the nearest of that site and its H. r²SCAN and LAK are meta-GGAs, and HSE06 is a screened hybrid. A shift is a core electron's binding energy, as XPS sees it, less its element's mean in the perfect cell. An initial-state shift has no hole, and is that of the depth of r²SCAN's 1s level, for the metals too. A shift with the hole comes from the cost in total energy of taking an electron from one atom's O 1s, In 3d, Ga 2p or Zn 2p shell and out of the cell, while the valence electrons relax, without spin, and the atoms and the other core electrons are held. That cost less the 1s level's depth is set against its mean over eight O, or two atoms of that metal, drawn at random from the perfect cell, and the difference is added to the initial-state shift. A defect's cell is aligned with the perfect one on the levels of the half of the atoms that lie furthest from the defect. The atoms described are any hydroxyl's O, the nearest metal to any H on metal and, where electrons are trapped, the nearby metal or pair of metals whose spheres gain most s electrons in r²SCAN. Beside an H, those must also match the metals that hold the electrons in our DFT code. If that leaves no O or no metal, the most changed one is added, which is that within 4 Å whose 1s level the defect moves most, up or down. In, Ga and Zn count as bonded to O within 2.65, 2.35 and 2.5 Å, and to H within 2.45, 2.2 and 2.25, and H to O within 1.3.", "film's_making": "The film is modelled by 8 cubic, periodic and stoichiometric cells of 171 atoms, with no surface and no hydrogen of their own. A learned potential cooled each from a melt, at 10 K/ps from 1,900 to 700 K, at no pressure. r²SCAN relaxed the cells to zero pressure, though a cube keeps a shear stress of about 1 GPa, and aged them: it put a vacancy (neutral, and +2) or a proton at each O, or a hydride beside each metal atom, relaxed, undid that and relaxed again, and kept any form that was over 0.04 eV lower with no O–O or metal–metal bond. A wider search can still find lower ones. A sputtered or ALD film isn't made so, and its structure may differ.", "known_errors": "An initial-state shift can have the wrong sign beside a defect: in our first 450 or so defects, r²SCAN's hole added 0.4 to 1.0 eV at a hydroxyl, and took 0.3 to 1.0 eV from a metal with trapped electrons, 0.2 ± 0.1 from a hydride's metal and 0.1 ± 0.2 from an O beside a vacancy. Beside a charged defect that was alone, with no free carriers, the shifts would be roughly 0.2 eV higher for each positive charge and lower for each negative one, which can be 100% of them, and that isn't added. The few drawn atoms leave the zero of the shifts with a hole unsure by about 0.04 eV, or 8% of a shift of 0.5 eV. In five defects' cells, a cutoff of 600 eV or four k-points moved r²SCAN's shifts by at most 0.01 eV, or 2% of their mean size. Between gases, such shifts were within about 5% of those of PySCF with all electrons, though each metal had only two or three gases. No larger cell was tried, and no second code has repeated a film.", "lab_check": "Against hydroxyls' measured O 1s shifts in eight crystalline hydroxides and oxyhydroxides, r²SCAN's were 14% (0.16 eV) off on average, mostly too small, which passes our bar of 25%. LAK's and HSE06's were 12% off. In amorphous InGaZnO₄, ZnGa₂O₄ and ZnAl₂O₄, seven separations of O 1s from a metal's line, less the same in that metal's own oxide, were 92% (0.23 eV) off in r²SCAN, which misses that bar, though the sources themselves scatter by 0.1 to 0.3 eV. The shifts of metal–metal bonds in GaSe and InSe had the right sign and were 33% too small, but are too few for a test. No shift at a vacancy or a hydride was checked.", "series": "XPS shifts: added H atoms in amorphous In–Ga–Zn oxide (In:Ga:Zn = 2:1:1)", "cell": {"name": "cell 1, site 144", "atoms_with_no_defect": "In36 Ga18 Zn18 O99", "side_Å": 13.07, "film's_density_g/cm³": 6.1}, "charge": "+1", "hydrogen_is": "a hydroxyl", "atoms_within_4_Å_of_the_defect_or_described_below,_by_their_numbers_in_this_cell,_xyz_in_Å": "H 171: 0.00 0.00 0.00; O 123: 0.73 0.47 0.46; O 113: -1.49 -0.19 -1.42; Zn 68: -1.46 1.31 1.55; In 3: 1.96 1.02 -1.30; In 32: 1.94 -0.81 1.70; O 121: -2.18 -0.40 1.57; O 108: 1.34 -0.90 -2.19; In 19: -0.53 -1.94 -2.05; O 147: -1.32 -2.70 -0.25; O 101: -1.81 2.43 0.10; O 144: 0.29 2.36 -1.90; O 92: 1.86 -2.49 0.49; In 15: -3.07 -0.88 -0.21; In 17: -1.68 1.61 -2.31; Ga 50: 2.41 -2.26 -1.32; O 142: 1.09 -0.75 3.57; O 140: 2.56 1.32 2.51; O 89: 3.70 -0.88 -0.87; O 156: 3.18 2.31 -0.23; O 166: -1.02 1.96 3.27; In 27: 0.15 -3.92 0.52; In 20: -0.48 3.92 -0.57", "atoms": [{"line": "O 1s of atom 123", "is": "a hydroxyl's O", "neighbours_(and_how_many_O_each_metal_has)": "In at 2.16 Å (5 O), In at 2.22 Å (6 O); H at 0.980 Å", "from_the_defect_Å": 0.98, "in_the_perfect_film": "Zn at 1.97 Å (4 O), In at 2.06 Å (5 O), In at 2.12 Å (5 O)", "moved_from_there_Å": 0.14, "initial-state_shift_in_r²SCAN_eV": 1.1, "of_which_the_change_from_the_perfect_film_eV": 1.31, "shift_with_the_hole_eV": {"r²SCAN": 1.69, "LAK": 1.85, "HSE06": 1.72}}, {"line": "Zn 2p of atom 68", "is": "the most changed metal within 4 Å", "neighbours": "O at 1.86, 1.87 and 1.89 Å; nearest metal Zn at 3.18 Å", "from_the_defect_Å": 2.5, "in_the_perfect_film": "O at 1.91, 1.95, 1.97 and 2.01 Å; nearest metal Zn at 3.06 Å", "moved_from_there_Å": 0.64, "initial-state_shift_in_r²SCAN_eV": 0.18, "of_which_the_change_from_the_perfect_film_eV": 0.64, "shift_with_the_hole_eV": {"r²SCAN": 0.09, "LAK": 0.09, "HSE06": 0.11}}], "other_atoms_within_4_Å": {"columns": "the atom (and its neighbours), its distance from the defect in Å, its initial-state shift in r²SCAN, and the change in that from the perfect film, in eV", "rows": ["O 113 (In3) 2.06 -0.19 0.23", "In 3 (6 O, was 5 O) 2.56 0.29 0.24", "In 32 (5 O) 2.70 0.41 0.28", "O 121 (InGaZn) 2.72 -0.33 0.20", "O 108 (In2GaZn) 2.72 0.27 0.03", "In 19 (5 O) 2.87 -0.32 0.12", "O 147 (In4) 3.02 -0.61 0.00", "O 101 (In2GaZn) 3.03 -0.02 0.10", "O 144 (In3Zn) 3.05 0.52 0.01", "O 92 (In2Ga) 3.15 0.00 0.05", "In 15 (6 O, was 5 O) 3.20 0.05 0.07", "In 17 (5 O) 3.27 0.03 0.06", "Ga 50 (5 O) 3.56 0.22 0.01", "O 142 (In2Zn2) 3.81 0.10 0.10", "O 140 (In2GaZn) 3.82 0.63 0.22", "O 89 (In2GaZn, was InGaZn) 3.90 0.30 0.06", "O 156 (In2Ga) 3.94 0.01 0.14", "O 166 (InZn3) 3.94 0.42 0.23", "In 27 (6 O) 3.95 -0.25 0.01", "In 20 (5 O) 3.99 0.11 0.01"]}, "initial-state_shifts_in_r²SCAN_of_the_cell's_98_O_other_than_a_hydroxyl's": {"mean_change_from_the_perfect_film_of_the_12_within_4_Å_eV": 0.11, "greatest_eV": {"here": 1.05, "at_the_same_sites_in_the_perfect_film": 1.03}, "number_over_+0.8_eV": {"here": 1, "at_the_same_sites_in_the_perfect_film": 1}}, "rough_addition_to_the_shifts_beside_the_defect_if_it_were_alone,_with_no_background_or_free_carriers,_as_a_point_charge_in_the_film's_calculated_static_permittivity_eV": 0.19, "mean_seconds_for_one_hole_on_16_vCPUs,_with_the_last_two_starting_from_r²SCAN's_orbitals": {"the start in PBEsol": 298, "r²SCAN": 492, "LAK": 666, "HSE06": 3212}, "run_times": ["r²SCAN ground state, with core levels and field gradients, in VASP, 2 runs (171 to 172 atoms): 657 to 870 s each on 16 vCPUs (AMD EPYC).", "single points with a core hole in r²SCAN, then LAK, then HSE06, in VASP, 2 runs (172 atoms): 3,100 to 6,240 s each on 16 vCPUs (AMD EPYC, Intel Xeon).", "LAK ground state, with core levels and field gradients, in VASP (172 atoms): 573 s on 16 vCPUs (Intel Xeon).", "HSE06 ground state, with core levels and field gradients, in VASP (172 atoms): 5,175 s on 16 vCPUs (Intel Xeon)."]}